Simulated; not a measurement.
{"formula": "TlAgZrTe3", "space_group": "P2_1/m", "property": "relaxed structure and formation energy", "method": {"name": "r²SCAN+rVV10", "program": "our DFT code"}, "notes": ["A learned potential took the relaxation's first steps, and DFT finished it. No distortion of lower symmetry was looked for, except any that an order of spins or orbitals brings, so the crystal may be unstable against one.", "The values with spin–orbit coupling rest on a further run, with no atom moved. All the others leave it out. In our tests on six compounds, our DFT code and VASP differed by 0.01 eV per atom on average in the coupling's effect on the formation energy.", "The hull is built from a list of measured and predicted phases of these elements, in the same method. Most of those were relaxed by a learned potential and then loosely by DFT, which in a few left the potential's cell as it was.", "In our tests the cohesive energies of 22 transition metals missed by 0.4 eV per atom on average, and a compound carries its elements' errors in proportion.", "Without spin–orbit coupling, which lowers free atoms of Tl, Pb, Bi and Po, the cohesive energy is too high.", "A label such as Te1 counts that element's sites, in the structure's order.", "The formation energy is relative to hcp Tl, fcc Ag, ω-Zr (lower in r²SCAN+rVV10 than its usual form) and trigonal Te.", "Its two gaps alone don't show whether spin–orbit coupling has inverted the bands.", "r²SCAN+rVV10 puts Cu's and Ag's filled d levels too high, so such a compound's gap is typically 0.6 to 1.1 eV too narrow, and can close.", "With spin–orbit coupling a gap in r²SCAN+rVV10 is usually too narrow, unless the bands are inverted, so it needn't be nearer the real one than the gap without."], "caution": "Some of these results are doubtful; see the notes after them.", "structure": {"cell": {"a": 8.537, "b": 4.171, "c": 10.653, "beta": 109.28}, "sites": [["Tl", "2e", 0.2371, 0.25, 0.2069], ["Ag", "2e", 0.4271, 0.25, 0.8993], ["Zr", "2e", 0.7993, 0.25, 0.3299], ["Te", "2e", 0.4234, 0.25, 0.6382], ["Te", "2e", 0.7765, 0.25, 0.0575], ["Te", "2e", 0.9421, 0.25, 0.6269]], "relaxed_in": "r²SCAN+rVV10", "before_relaxation": {"source": "a calculated one from the Alexandria database", "space_group": "P2_1/m", "cell": {"a": 8.705, "b": 4.194, "c": 10.838, "beta": 110.08}, "sites": [["Tl", "2e", 0.234, 0.25, 0.2119], ["Ag", "2e", 0.4243, 0.25, 0.8972], ["Zr", "2e", 0.7976, 0.25, 0.3265], ["Te", "2e", 0.4203, 0.25, 0.6389], ["Te", "2e", 0.7742, 0.25, 0.0573], ["Te", "2e", 0.9447, 0.25, 0.6232]]}}, "values": {"formation_energy_eV_per_atom": -0.671, "energy_above_hull_meV_per_atom": 0, "cohesive_energy_eV_per_atom": 3.84, "band_gap_eV": 0.39, "gap_is_direct": false, "least_direct_gap_eV": 0.54, "density_g_per_cm3": 7.29, "volume_Å3_per_atom": 29.84, "magnetic_order": "none", "formation_energy_with_spin_orbit_eV_per_atom": -0.643, "band_gap_with_spin_orbit_eV": 0.26, "least_direct_gap_with_spin_orbit_eV": 0.4, "dimensions_of_bonding": 3, "is_polar": false, "nearest_neighbours_Å": {"Ag–Te": 2.77, "Zr–Te": 2.84, "Tl–Te": 3.41}, "neighbours": {"Tl": "7 Te at 3.41 to 3.72 Å [1 more Te at 4.34 Å]", "Ag": "4 Te (1 at 2.77, 2 at 2.85 and 1 at 2.90 Å), 2 Ag at 2.96 Å and 2 Zr at 3.31 Å [AgTe₄ tetrahedron, angles 94 to 118°]", "Zr": "6 Te at 2.84 to 2.99 Å and 2 Ag at 3.31 Å [ZrTe₆ octahedron, angles 79 to 107°]", "Te1": "1 Ag at 2.77 Å, 2 Zr at 2.92 Å and 2 Tl at 3.51 Å", "Te2": "1 Zr at 2.84 Å, 3 Ag (2 at 2.85 and 1 at 2.90 Å) and 3 Tl (2 at 3.48 and 1 at 3.72 Å)", "Te3": "3 Zr (2 at 2.96 and 1 at 2.99 Å) and 2 Tl at 3.41 Å"}, "shortest_distances_of_other_pairs_Å": {"Tl–Ag": 4.0}, "lowest_mixture_of_other_formulas": [{"formula": "ZrTe2", "space_group": "P-3m1", "share_of_atoms": 0.5, "formation_energy_eV_per_atom": -1.057, "structure_is_from": "the Materials Project"}, {"formula": "TlAgTe", "space_group": "Pnma", "share_of_atoms": 0.5, "formation_energy_eV_per_atom": -0.243, "structure_is_from": "the Materials Project"}], "energy_above_that_mixture_meV_per_atom": -21}, "notes_on_the_results": {"notes": ["With a gap as narrow as this crystal's, r²SCAN+rVV10 can put the wrong valley lowest, as it does in Ge.", "Through its 7 Te, Tl shares faces with 2 Tl and 1 Zr, edges with 2 Tl, 3 Ag and 1 Zr, and corners with 5 Ag and 8 Zr. Through its 4 Te, Ag shares edges with 3 Tl, 2 Ag and 2 Zr, and corners with 5 Tl, 2 Ag (Ag–Te–Ag 94°) and 1 Zr. Through its 6 Te, Zr shares a face with 1 Tl, edges with 1 Tl, 2 Ag and 4 Zr, and corners with 8 Tl and 1 Ag.", "Another structure of this formula, one from OQMD in space group Pnma, lies 2 meV per atom below the crystal, which counts as a tie, and has nearly the same volume.", "No moments survive from a start with parallel spins.", "The band gap is indirect, from a point near k = (0.33, 0, −0.43) to a point near k = (0.07, 0, 0.17). At their nearest, the two edges' k-points lie 0.30 Å⁻¹ apart. The least direct gap lies at a point near k = (0.28, 0, −0.42). Here k is in the reciprocal axes of the conventional cell."], "on_the_method": {"known_error": "On compounds with a large volume per atom in our tests, it missed measured formation enthalpies by 0.06 eV per atom and volumes by 1.7% on average. Its competing phases and elements may have used any of our builds. Put on one zero, their energies agreed within 0.13 meV per atom in nine of ten, but about one magnetic run in fifty ended in another state."}}, "run_times": {"relaxation_and_ground_state": ["The learned potential PET-MAD, first guess at the structure, which DFT may not use (12 atoms): 15 s on 4 vCPUs (Intel Xeon).", "Our DFT code, r²SCAN+rVV10 single point, 2 runs (12 atoms): 8 s (36 k-points) and 12 s (30 k-points, spin-polarised) on 4 vCPUs (AMD EPYC).", "Our DFT code, r²SCAN+rVV10 single point (12 atoms, 144 k-points): 15 s on 16 vCPUs (Intel Xeon).", "Our DFT code, r²SCAN+rVV10 relaxation, 2 runs (12 atoms): 10 s (48 k-points, 8 steps) and 12 s (120 k-points, 2 steps) on 16 vCPUs.", "Our DFT code, r²SCAN+rVV10 single point with band energies, 2 runs (12 atoms, 60 k-points): 11 s (bands at 121 k-points) and 13 s (bands at 42 k-points) on 16 vCPUs (Intel Xeon).", "Our DFT code, r²SCAN+rVV10 single point with band energies, 2 runs (12 atoms, 60 k-points, bands at 10 k-points): 26 to 33 s each on 4 vCPUs (Intel Xeon).", "Our DFT code, r²SCAN+rVV10+SOC single point with band energies, 2 runs (12 atoms, 36 k-points): 21 s (bands at 16 k-points) and 77 s (with a search for the band edges over many further k-points) on 16 vCPUs (Intel Xeon).", "Together these used 49 vCPU-minutes."]}}